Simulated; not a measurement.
{"formula": "Sc4Ge3", "space_group": "I-43d", "property": "optical response and colour of a metal", "method": {"name": "r²SCAN", "program": "dft", "known_error": "In our tests on 21 metals, its reflectance near 633 nm missed the measured one by 4 percentage points in the median, but by 19 to 28 in copper, TiN and AuAl₂, and in an earlier test by 38 in VN."}, "notes": ["The spectrum is that of independent particles, without local fields or spin–orbit coupling. The free electrons' damping isn't calculated, but taken as 0.1 eV. The transitions between bands are smeared by 0.1 eV, and their lifetimes, which would smooth peaks and dips, are left out.", "A reflectance is a flat surface's at normal incidence, and the colour is that of its mirror reflection in daylight. They and ε are means over polarisations. The film is free-standing and has that mean ε, and the sunlight is AM1.5G. The sphere is far smaller than the wavelength, and a value for a range is a mean over photon energy."], "caution": "Some of these results are doubtful; see the notes after them.", "values": {"unscreened_plasma_energy_of_free_electrons_eV": null, "lowest_plasmon_eV": null, "interband_onset_eV": null, "reflectance_percent": {"450 nm": 44, "550 nm": 49, "633 nm": 48, "650 nm": 49}, "permittivity_at_633_nm": {"ε1": 4.8, "ε2": 18}, "interband_ε2": {"0.5 eV": 20, "0.75 eV": 23, "1 eV": 36, "1.25 eV": 35, "1.5 eV": 23, "2 eV": 18, "3 eV": 14, "5 eV": 7.5}, "colour_CIELAB": {"L*": 75, "a*": -2, "b*": 5, "C*": 5}, "sunlight_absorbed_by_an_opaque_piece_percent": 48, "daylight_through_a_10_nm_film_percent": 26, "absorption_of_a_small_sphere_in_water_um2_per_um3": {"400 to 700 nm": 15, "700 to 1350 nm": 4.6}, "mean_interband_ε2_from_800_to_2500_nm": 29}, "structure": {"cell": {"a": 8.256}, "sites": [["Sc", "16c", 0.0681, 0.0681, 0.0681], ["Ge", "12a", 0.375, 0, 0.25]], "relaxed_in": "r²SCAN", "starting_structure": "a calculated one from the Open Quantum Materials Database"}, "ground_state": {"method": "r²SCAN", "program": "dft", "energy_above_hull_meV_per_atom": 0, "magnetic_order": "none"}, "notes_on_the_results": {"notes": ["In this method it is a semimetal, whose few free carriers depend on how the Fermi level is smeared. Their plasma energy comes out about 0.9 eV, which is too rough to count as a value, and the plasmon gets none either.", "Up to 8 eV, the mean ε₂ of the transitions between bands has local peaks of 42 at 1.1 eV and 10 at 5.6 eV. It is already over 1 at 0.3 eV, the lowest energy that is looked at, so no onset is given.", "Between 0.5 and 5 eV, a small sphere of it in water absorbs with its most prominent peak at 4.88 eV, where its cross-section for each volume is 58 μm² per μm³ and ε is −0.14 + 7.6i. The sphere's plasmon needs ε₁ near −3.5 and a small ε₂.", "The remaining notes are on the crystal's structure and ground state.", "The ground state's bands, in r²SCAN, touch or overlap only slightly, and that functional can close a real gap."]}, "run_times": {"this_property": ["r²SCAN single point with independent-particle optics (14 atoms, 6×6×6 k-mesh, 121 empty bands): 17 min on 4 vCPUs (AMD EPYC)."]}}